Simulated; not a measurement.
{"fragment": "CH3N(CH3)CH2C(CH3)O", "formula": "C5H11NO", "face": "Ni₂Al₃(10-11)", "about": "Part of a network of reactions for the thermal atomic layer deposition of Ni2Al3 on itself. The slab was cut from the crystal at rev-vdW-DF2's lattice (a = 4.023, c = 4.895 Å), and is 8.5 Å thick, with its lowest 56% of atoms held and Al outermost. In rev-vdW-DF2 it had the lowest surface energy of 27 endings of 9 low-index faces that aren't polar, each in its smallest cell, at chemical potentials midway between those of the film's equilibria with its two neighbouring solids. In rev-vdW-DF2's tests of this slab with Cl, CO and an adatom, a finer k-mesh than the energies' moved an energy of adsorption by up to 0.01 eV (0.9%), a wider cell (where the site was the same) by 0.01 eV (0.9%), and more held layers by 0.04 eV (2.9%), where the percentages are of those energies' mean size.", "method": "Plane-wave PAW DFT. rev-vdW-DF2 made the structures and vibrations, from starts that learned potentials proposed, and r²SCAN+rVV10, optB88-vdW and RPBE are single points on those structures. optB88-vdW is close kin to rev-vdW-DF2, so their agreement shows little, and RPBE has no dispersion, so it binds large fragments too weakly. A star marks what is adsorbed. Each fragment is alone in its cell on a clean face, where a film that grows is crowded and rough. Energies are electronic, with no zero-point energy unless they say so. The slab is Al60Ni30, with its lowest 50 atoms held, in a cell of 1.21 nm² by 25 Å, with a dipole correction. Its k-mesh is 2×2 shifted for structures and 3×3 for energies, which are extrapolated from a Gaussian smearing of 0.2 eV. Each energy had a search for lower electronic states. rev-vdW-DF2's also tested for a magnet, and the other methods have spin only where it found one. Free molecules and solids were relaxed in rev-vdW-DF2 too, in cells and meshes of their own, and each method has one cutoff for them and the slab. Atoms count as bonded within 1.22 times the sum of their covalent radii plus 0.1 Å, and hollows of different stacking aren't told apart. Wavenumbers are with the slab held still, so by the reduced mass the stretch of a bond to one of its atoms is too low, by up to about half where that atom is much the lighter.", "search": "The learned potential PET-MAD relaxed 112 starts, which were made by docking it at random sites. It then tried 96 changes to the lowest. Another learned potential relaxed 144 more starts. DFT relaxed 6 of the proposed structures.", "known_errors": ["Against 9 binding energies of H, O and small molecules on Ru, Rh and Ir, derived from measurements, the mean absolute error was 0.33 eV (29% of the mean size) in rev-vdW-DF2, 0.49 (43%) in r²SCAN+rVV10, 0.33 (29%) in optB88-vdW and 0.29 (25%) in RPBE. In rev-vdW-DF2, all of them were too strong. RPBE's error is mostly that of NH₃ and two alkanes, which it binds too weakly or not at all. In rev-vdW-DF2, 7 differences between them of over 0.2 eV (0.61 on average) were 25% off, and 100% had the right sign. So rev-vdW-DF2 missed our pass mark (0.2 eV and 25%, with differences under 50% off and 85% right in sign). Trends between faces are barely tested. No measured case had a halogen, a precursor or a large ligand, or was on Mo or a compound.", "A random 75 early fragments were searched again, about three times as hard and from another seed. In rev-vdW-DF2 that found a state over 0.1 eV lower (3% of a mean formation energy) in 6 of them, by at most 0.8 eV. The larger ones among them had had about 50 to 65 starts on PET-MAD, where later ones have 112."], "adsorption_energy_eV": {"reaction": "CH3N(CH3)CH2C(CH3)O(g) → CH3N(CH3)CH2C(CH3)O*", "rev-vdW-DF2": -3.17, "r²SCAN+rVV10": -3.34, "optB88-vdW": -3.31, "RPBE": -1.73, "range": "1.61 eV, 56% of their mean size (0.17 eV without RPBE)", "signs": "agree"}, "formation_energy_eV": {"reaction": "5 CH4(g) + H2O(g) + NH3(g) → CH3N(CH3)CH2C(CH3)O* + 7 H2(g)", "rev-vdW-DF2": 2.25, "r²SCAN+rVV10": 2.76, "optB88-vdW": 2.03, "RPBE": 4.64, "range": "2.61 eV, 89% of their mean size (0.73 eV without RPBE)", "signs": "agree"}, "desorption": {"about": "Whole, by detailed balance with an ideal gas, assuming that every collision sticks with no barrier, on 15 sites a nm². It may react sooner. The adsorbate's atoms vibrate harmonically on a rigid slab, with imaginary modes and those under 50 cm⁻¹ raised to that, which understates the entropy of what is loosely bound.", "°C": [200, 300, 400], "rev-vdW-DF2_zero_point_change_on_adsorbing_eV": 0.07, "free_energy_of_adsorption_at_10_Pa_eV": {"rev-vdW-DF2": [-1.54, -1.21, -0.88], "r²SCAN+rVV10": [-1.72, -1.39, -1.06], "optB88-vdW": [-1.68, -1.35, -1.02], "RPBE": [-0.11, 0.22, 0.55]}, "log10_rate_constant_per_s": {"rev-vdW-DF2": [-12.5, -6.8, -2.8], "r²SCAN+rVV10": [-14.4, -8.3, -4.1], "optB88-vdW": [-14.0, -8.0, -3.8], "RPBE": [2.8, 5.8, 7.9], "range": [17.2, 14.1, 12.0], "range_without_RPBE": [1.9, 1.5, 1.3]}}, "in_rev-vdW-DF2": {"bonded": "C to 1 Al; O to 1 Al; N to 1 Al", "bonds_to_the_slab_Å": {"C5–Al(s)": [2.07], "O6–Al(s)": [1.79], "N10–Al(s)": [2.15]}, "own_bonds_Å": {"C1–C5": 1.53, "C5–O6": 1.44, "C5–C7": 1.53, "C7–N10": 1.51, "N10–C11": 1.49, "N10–C15": 1.49}, "bader_charge_e": -1.64, "bader_charges_e": {"C1": 0.01, "C5": -0.07, "O6": -1.31, "C7": 0.26, "N10": -1.11, "C11": 0.25, "C15": 0.28}, "work_function_eV": {"clean": 3.87, "with_it": 3.45}, "largest_move_of_a_slab_atom_Å": 0.47, "wavenumbers_cm-1": "73 100 129 163 189 216 223 263 277 284 308 327 366 404 458 514 543 596 810 834 899 930 961 978 1013 1066 1078 1118 1134 1167 1205 1284 1331 1347 1378 1402 1409 1412 1422 1432 1437 1438 1456 2835 2881 2911 2916 2932 2954 2977 2987 2998 3011 3038", "poses_and_their_eV_above_it_on_the_structures_mesh": [["C to 1 Al; O to 1 Al; N to 1 Al", 0.0], ["C to 1 Al; O to 1 Al; N to 1 Al", 0.04], ["C to 1 Al; O to 1 Al; N to 1 Al", 0.06], ["C to 1 Al; O to 2 Al; N to 1 Al", 0.35], ["C to 1 Al; O to 1 Al; N to 1 Al", 0.4]], "structure_Å": "C1 0.00 0.00 2.90; H2 -0.65 0.76 2.42; H3 1.00 0.44 3.02; H4 -0.43 -0.21 3.90; C5 0.03 -1.28 2.06; O6 -1.33 -1.76 1.95; C7 0.95 -2.24 2.83; H8 1.96 -1.80 2.80; H9 0.64 -2.30 3.90; N10 1.09 -3.66 2.35; C11 -0.07 -4.43 2.90; H12 -1.01 -3.97 2.56; H13 -0.01 -5.48 2.57; H14 -0.04 -4.39 4.01; C15 2.31 -4.22 2.98; H16 3.20 -3.70 2.59; H17 2.27 -4.09 4.07; H18 2.39 -5.29 2.74; Al(s) 0.73 -0.99 0.13; Al(s) -2.00 -1.84 0.30; Al(s) 1.22 -3.91 0.22"}, "run_times": ["a search for a fragment's poses with the learned potential PET-MAD (108 atoms): 820 s on 16 vCPUs (AMD EPYC).", "relaxations with a learned potential, and not DFT (108 atoms): 15 s on one shared H100.", "rev-vdW-DF2 relaxation of a slab, 7 runs (90 to 108 atoms): 31 to 347 s each on 16 vCPUs (AMD EPYC, Intel Xeon).", "rev-vdW-DF2 single point on a slab, with a search for lower electronic states, 3 runs (90 to 108 atoms): 43 to 650 s each on 16 vCPUs (AMD EPYC, Intel Xeon).", "r²SCAN+rVV10 single point on a slab, with a search for lower electronic states, 2 runs (90 to 108 atoms): 135 to 308 s each on 16 vCPUs (AMD EPYC, Intel Xeon).", "optB88-vdW single point on a slab, with a search for lower electronic states, 2 runs (90 to 108 atoms): 32 to 62 s each on 16 vCPUs (AMD EPYC).", "RPBE single point on a slab, with a search for lower electronic states, 2 runs (90 to 108 atoms): 40 to 42 s each on 16 vCPUs (AMD EPYC).", "rev-vdW-DF2 force constants of an adsorbate by finite differences in the DFT code, 3 runs (108 atoms): 522 to 1,123 s each on 16 vCPUs (AMD EPYC)."]}